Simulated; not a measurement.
{"formula": "K3Au5In", "space_group": "Imma", "property": "plasma frequency and Fermi velocity", "method": {"name": "r²SCAN", "program": "The DFT code and BoltzTraP2 26.3.1", "known_error": "In our tests on 28 metals, its plasma frequencies missed the measured ones by 13% in the median and were mostly too high, most of all in the magnets Fe and FeSn, at 1.7 and 2.6 times the measured."}, "notes": ["BoltzTraP2 interpolated the bands from 598 irreducible k-points. The sums over the Fermi surface are at 300 K, without spin–orbit coupling. The plasma frequency is Drude's, unscreened. All electrons are taken to have one mean free path λ, which isn't calculated. Correlations that make electrons heavier are left out."], "structure": {"cell": {"a": 5.58, "b": 19.774, "c": 8.469}, "sites": [["K", "4e", 0, 0.25, 0.379], ["K", "8h", 0, 0.0869, 0.6222], ["Au", "4a", 0, 0, 0], ["Au", "8g", 0.25, 0.0631, 0.25], ["Au", "8h", 0, 0.145, 0.037], ["In", "4e", 0, 0.25, 0.8365]], "relaxed_in": "r²SCAN", "starting_structure": "a measured one from the Crystallography Open Database"}, "values": {"plasma_frequency_eV": 2.52, "rms_fermi_velocity_1e5_m_per_s": 4.42, "resistivity_times_mean_free_path_1e-16_ohm_m2": 39.5, "lowest_plasma_frequency_eV": 1.94, "highest_plasma_frequency_eV": 3.29, "resistivity_times_mean_free_path_along_best_axis_1e-16_ohm_m2": 27.2, "resistivity_times_mean_free_path_along_worst_axis_1e-16_ohm_m2": 52.0}, "ground_state": {"method": "r²SCAN", "program": "dft", "energy_above_hull_meV_per_atom": 0, "magnetic_order": "none"}, "notes_on_the_results": {"notes": ["The plasma frequency is 3.29 eV along a, 2.13 along c and 1.94 along b, with a root mean square of 2.52. On their own k-mesh, these sums have 0.32 states per eV and atom at the Fermi level.", "The resistivity times λ is 27.2 × 10⁻¹⁶ Ω m² along a, 50.5 along b and 52.0 along c, with a harmonic mean of 39.5."]}, "run_times": {"this_property": ["r²SCAN single point with band energies, 7 runs (18 atoms, 96 k-points): from 16 s (bands at 40 k-points) to 2.1 min (bands at 598 k-points) on 16 vCPUs (AMD EPYC), summing to 7.2 min.", "BoltzTraP2, band interpolation and Boltzmann transport, 4 runs (18 atoms, 5 bands): from 2 s (40 irreducible k-points) to 5 s (598 irreducible k-points) on 4 vCPUs (AMD EPYC), summing to 13 s.", "Together these used 1.9 vCPU-hours."]}}